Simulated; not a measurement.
{"formula": "CeI3Br", "space_group": "Cmcm", "property": "orbital make-up of the electronic states", "method": {"name": "r²SCAN+rVV10, with Löwdin's projections of the states", "program": "our DFT code", "known_error": "In our tests on 61 crystals, our DFT code and VASP agreed within 0.05 eV on a centre and 1 point on a share nine times in ten, but another choice of orbitals often changes a share by 10 to 60% of itself, and typically moves a centre by 0.1 eV, or by 0.3 for an early metal's d and 0.7 for a metal's p."}, "notes": ["Our DFT code projects the states on free atoms' orbitals, made orthogonal by Löwdin's method, and our own script averages over energy, so counts and shares are approximate.", "A shell's centre is the mean energy of the middle 80% of its filled states, over all its element's atoms, and its marks are the means around their 10% and 90% points. Its count includes its share of the bonds, so a formally empty shell has one too.", "Energies are from the valence-band top, and states are counted down to −12 eV, or −17 for Ce 5d, I 5p and Br 4p. A shell may have gaps between its marks, so its centre is a mean and needn't be a level. Weight in a distant band can pull a mark far out, and the centre too.", "The shares of the highest filled and the lowest empty state are means over any states that are degenerate with them. Those within 0.3 eV can differ, since a flatter band nearby can outweigh that state.", "The rest of the states lies in shells that aren't named, such as most elements' outer s, or in no orbital, as between the atoms. Most metals' empty p shells aren't projected on, so their neighbours' counts and shares take in part of that weight.", "The d shell of Ce is wide enough to take in part of the neighbours' states, so its weight in the filled states can be too high.", "These states are calculated without spin–orbit coupling, which would split Br 4p, Ce 4f and I 5p.", "The remaining notes are on the crystal's structure and ground state.", "r²SCAN leaves the 4f electron of trivalent Ce at the Fermi level, which can make an insulator a metal. A partly filled 4f shell has several states in r²SCAN, and a calculation can end in one that is up to 0.1 eV per atom above the lowest.", "With spin–orbit coupling a gap in r²SCAN+rVV10 is usually too narrow, so it needn't be nearer the real one than the gap without."], "caution": "The crystal's structure or ground state is in some doubt; see the notes after the results.", "structure": {"cell": {"a": 4.466, "b": 17.707, "c": 10.944}, "sites": [["Ce", "4c", 0, 0.1181, 0.25], ["I", "4c", 0, 0.953, 0.25], ["I", "8f", 0, 0.3828, 0.5546], ["Br", "4c", 0, 0.2686, 0.25]], "relaxed_in": "r²SCAN+rVV10", "starting_structure": "a calculated one from the Alexandria database"}, "values": {"filled_shells": {"Ce 5d": {"electrons_per_atom": 2.1, "centre_eV": null, "lower_mark_eV": null, "upper_mark_eV": -1.0}, "Ce 4f": {"electrons_per_atom": 1.1, "centre_eV": -0.83, "lower_mark_eV": -1.7, "upper_mark_eV": -0.3}, "I 5p": {"electrons_per_atom": 5.1, "centre_eV": -1.41, "lower_mark_eV": -2.6, "upper_mark_eV": -0.3}, "Br 4p": {"electrons_per_atom": 5.2, "centre_eV": -1.65, "lower_mark_eV": -2.6, "upper_mark_eV": -0.7}}, "shares_within_0.3_eV_of_the_valence_band_top_percent": {"I 5p": 83, "Ce 4f": 7, "Br 4p": 7, "Ce 5d": 3, "the rest": 1}, "shares_within_0.3_eV_of_the_conduction_band_bottom_percent": {"Ce 4f": 97, "I 5p": 2}, "shares_of_the_highest_filled_state_percent": {"I 5p": 85, "Br 4p": 13, "Ce 4f": 1}, "shares_of_the_lowest_empty_state_percent": {"Ce 4f": 99}}, "ground_state": {"method": "r²SCAN+rVV10", "program": "our DFT code", "energy_above_hull_meV_per_atom": 141, "magnetic_order": "none"}, "notes_on_the_results": {"notes": ["Part of Ce 5d lies far down, among the s bands, which pull its lower mark down to −10.7 eV, and can pull its centre too, which comes out at −2.79 eV, so neither is given as a value.", "The remaining notes are on the crystal's structure and ground state.", "At its size, the gap in r²SCAN+rVV10 is typically 20 to 40% too narrow, by our tests, and can be under half the real one.", "Its Ce comes out tetravalent, with no moment, which is doubtful in a compound without N, O, F or Cl: in our tests Ce was trivalent in all 30 such compounds that had a gap and a measured structure, though most of their formulas ask for that. So the real crystal, if it exists, may have moments on Ce, and then a narrower gap or none, whatever the method's usual error."]}, "run_times": {"this_property": ["Our DFT code, r²SCAN+rVV10 single point with density of states (10 atoms, 147 k-points, 845-point k-mesh for the density of states): 83 s on 16 vCPUs (Intel Xeon)."]}}